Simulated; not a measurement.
{"formula": "YPSe4", "space_group": "P-1", "property": "Seebeck coefficient against doping and temperature", "of": {"carriers": "electrons"}, "method": {"name": "Boltzmann equation at a constant relaxation time, on r²SCAN's bands with spin–orbit coupling and without rVV10", "program": "The DFT code and BoltzTraP2 26.3.1", "known_error": "In our only tests with gaps over 1 eV in r²SCAN, on three oxides and TiCoSb, whose gaps reach 2.2 eV, it fell short of all 14 measured coefficients, typically by a third."}, "notes": ["BoltzTraP2 interpolated the bands from 310 k-points that symmetry leaves distinct, and misses further points near the edges by about 1 meV.", "Each mass is that of one parabolic band with as many electrons and the same conductivity or Seebeck coefficient.", "The values without an axis are for grains of all orientations side by side. In so low a symmetry the axes are the conductivity's principal ones, which are found anew at each doping and temperature.", "While one sign of carrier conducts, the coefficient depends on how the relaxation time changes with energy, and not on its length. The second set of values has scattering in proportion to the density of states, which in doped crystals missed measurements by more, nearly always falling short, and sometimes had the wrong sign.", "The highest power factor is sought among the dopings of 10¹⁷ to 10²¹ per cm³ that give the coefficient the carriers' own sign, and leave the Fermi level within 0.5 eV of the gap.", "Doping only moves the Fermi level in the static crystal's bands, which is crude at 10²¹ per cm³. Phonon drag and polarons are left out, and whether the crystal can be so doped or so heated isn't calculated.", "The remaining notes are on the crystal's structure and ground state.", "The gap in r²SCAN+rVV10 is typically 20 to 30% too narrow, by our tests."], "values": {"net_doping_per_cm3": [1e+18, 1e+19, 1e+20, 1e+21], "seebeck_coefficient_microvolt_per_K": {"300 K": [-532, -335, -154, -42], "600 K": [-622, -424, -231, -77], "900 K": [-672, -475, -280, -108]}, "seebeck_coefficient_with_scattering_by_density_of_states_microvolt_per_K": {"300 K": [-471, -276, -107, -21], "600 K": [-568, -371, -183, -52], "900 K": [-624, -427, -234, -80]}, "seebeck_coefficient_by_axis_microvolt_per_K": {"best conducting": {"300 K": [-538, -342, -162, -51], "600 K": [-636, -438, -246, -90], "900 K": [-689, -492, -297, -121]}, "second": {"300 K": [-531, -334, -150, -22], "600 K": [-608, -410, -216, -50], "900 K": [-650, -452, -256, -80]}, "third": {"300 K": [-503, -306, -120, -41], "600 K": [-583, -385, -193, -62], "900 K": [-632, -438, -244, -83]}}, "conductivity_over_relaxation_time_1e18_per_ohm_m_s": {"300 K": [0.035, 0.34, 3.2, 22], "600 K": [0.029, 0.29, 2.8, 21], "900 K": [0.025, 0.25, 2.4, 20]}, "conductivity_over_relaxation_time_by_axis_1e18_per_ohm_m_s": {"best conducting": {"300 K": [0.052, 0.52, 5.0, 43], "600 K": [0.047, 0.47, 4.6, 42], "900 K": [0.045, 0.45, 4.4, 41]}, "second": {"300 K": [0.041, 0.41, 3.8, 20], "600 K": [0.033, 0.32, 3.1, 18], "900 K": [0.026, 0.26, 2.5, 17]}, "third": {"300 K": [0.01, 0.1, 0.81, 2.9], "600 K": [0.0065, 0.064, 0.57, 2.9], "900 K": [0.0048, 0.047, 0.44, 2.7]}}, "undoped_seebeck_coefficient_microvolt_per_K": {"900 K": -334}, "undoped_seebeck_coefficient_with_scattering_by_density_of_states_microvolt_per_K": {"900 K": -651}, "undoped_seebeck_coefficient_by_axis_microvolt_per_K": {"best conducting": {"900 K": -264}, "second": {"900 K": -711}, "third": {"900 K": 219}}, "undoped_conductivity_over_relaxation_time_1e18_per_ohm_m_s": {"900 K": 0.0013}, "undoped_conductivity_over_relaxation_time_by_axis_1e18_per_ohm_m_s": {"best conducting": {"900 K": 0.0024}, "second": {"900 K": 0.0011}, "third": {"900 K": 0.00042}}, "undoped_carriers_of_each_sign_per_cm3": {"900 K": 3.5e+16}, "fermi_level_above_the_conduction_band_bottom_eV": {"300 K": [-0.1, -0.04, 0.04, 0.22], "600 K": [-0.25, -0.13, 0.0, 0.21], "900 K": [-0.43, -0.25, -0.06, 0.2]}, "conductivity_mass_in_electron_masses": {"300 K": [0.82, 0.82, 0.88, 1.3], "600 K": [0.98, 0.98, 1.0, 1.3], "900 K": [1.1, 1.1, 1.2, 1.4]}, "seebeck_mass_in_electron_masses": {"300 K": [1.3, 1.3, 1.4, 1.4], "600 K": [1.3, 1.4, 1.4, 1.3], "900 K": [1.3, 1.3, 1.3, 1.3]}, "highest_power_factor_over_relaxation_time_1e10_W_per_m_K2_s": {"300 K": 7.5, "600 K": 17, "900 K": 26}, "doping_at_that_power_factor_per_cm3": {"300 K": 1e+20, "600 K": 3e+20, "900 K": 5e+20}, "seebeck_coefficient_at_that_power_factor_microvolt_per_K": {"300 K": -151, "600 K": -158, "900 K": -160}, "gap_of_these_bands_eV": 1.46}, "structure": {"cell": {"a": 6.676, "b": 6.862, "c": 7.138, "alpha": 85.67, "beta": 87.79, "gamma": 83.23}, "sites": [["Y", "2i", 0.2076, 0.2061, 0.0648], ["P", "2i", 0.3048, 0.7625, 0.7968], ["Se", "2i", 0.0861, 0.0282, 0.7352], ["Se", "2i", 0.1123, 0.5257, 0.7595], ["Se", "2i", 0.3857, 0.7688, 0.0966], ["Se", "2i", 0.4287, 0.258, 0.386]], "relaxed_in": "r²SCAN+rVV10", "starting_structure": "a calculated one from the Open Quantum Materials Database"}, "ground_state": {"method": "r²SCAN+rVV10", "program": "dft", "energy_above_hull_meV_per_atom": 0, "magnetic_order": "none"}, "notes_on_the_results": {"notes": ["The bands have a gap of 1.46 eV, against a gap of 1.48 eV without spin–orbit coupling.", "Within 0.3 eV of their bottom, the conduction bands have minima at a point near k = (0.07, 0.02, 0.27) (2 valleys). Here k is in the reciprocal axes of the conventional cell. Valleys with a barrier of under 15 meV between them count as one.", "The undoped values hang on the gap, and the coefficient above all on the assumption that electrons and holes have the same relaxation time. At 900 K they hold only for a perfect crystal, since a real one's defects can outnumber so few carriers. At 300 and 600 K the gap is too wide for the sums to give them."]}, "run_times": {"this_property": ["r²SCAN single point (12 atoms, 36 k-points): 13 s on 4 vCPUs (AMD EPYC).", "r²SCAN single point (12 atoms, 140 k-points): 12 s on 16 vCPUs (AMD EPYC).", "r²SCAN single point with band energies, 3 runs (12 atoms, 36 k-points): from 9 s (bands at 45 k-points) to 14 s (bands at 131 k-points) on 16 vCPUs (AMD EPYC), summing to 34 s.", "r²SCAN+SOC single point with band energies, 3 runs (12 atoms, 36 k-points): from 31 s (bands at 47 k-points) to 1.8 min (bands at 224 k-points) on 16 vCPUs (Intel Xeon), summing to 3.1 min.", "BoltzTraP2, band interpolation and Boltzmann transport (12 atoms, 9 bands, 310 irreducible k-points): 5 s on 4 vCPUs (AMD EPYC).", "BoltzTraP2, band interpolation and search for valleys (12 atoms, 9 bands, 310 irreducible k-points): 3 s on 4 vCPUs (AMD EPYC).", "Together these used 64 vCPU-minutes."]}}